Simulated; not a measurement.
{"formula": "PuPd3", "space_group": "Pm-3m", "property": "electric field gradients and quadrupole couplings", "method": {"name": "r²SCAN", "program": "our DFT code", "known_error": "In our tests on 74 crystals, none a known magnet or with a U, 83 quadrupole couplings lay typically 10% from the measured ones, but small ones can be far off, and in four salts with nearly degenerate d orbitals Fe's Mössbauer splittings were mostly 1.6 to 3 times too large."}, "notes": ["The gradients are for atoms at rest. Vzz is the tensor's principal value of largest size. A coupling is the size of eQVzz/h, for the isotope's tabulated quadrupole moment Q (Stone, IAEA, INDC(NDS)-0833, 2021).", "Spin–orbit coupling is left out, which can move the gradients at and beside Pu. In our tests it moved some heavy elements' by next to nothing, and Bi's in Bi₂Se₃ by over half.", "The gradient at Pd is what is left of large parts that cancel. In our repeats of gradients over 0.3 × 10²¹ V/m² that passed our other checks, our DFT code's and VASP's sizes differed by over a quarter at 3 of 36 sites of Pd and 12 of 55 of Pt.", "The gradients are those of the magnetic state, whose order, uneven filling of the orbitals or slight distortion can give a site a gradient or an asymmetry that the structure's symmetry forbids. Where it makes a site's atoms differ, the largest is given. An NQR line leaves out the hyperfine field of that order, which would split it.", "The remaining notes are on the crystal's structure and ground state.", "A partly filled 5f shell has several states in r²SCAN, and a calculation can end in one that is up to 0.1 eV per atom above the lowest, with another gap and another ranking of the magnetic orders. In our tests, r²SCAN's volumes for metals with moments on plutonium ran from 6% too small to 10% too large.", "The ground state's moments on plutonium are the spins alone, without the orbital moments that spin–orbit coupling brings. The real moments on plutonium, and their order, may be quite different, and in many such metals they vanish.", "DFT can miss strong correlation in the 5f bands of plutonium, so the real states at the Fermi level may be quite different.", "r²SCAN can give a metal moments that are too large, or that the real one lacks, and can choose the wrong order."], "caution": "The crystal's structure or ground state is in some doubt; see the notes after the results.", "structure": {"cell": {"a": 4.137}, "sites": [["Pu", "1a", 0, 0, 0], ["Pd", "3c", 0, 0.5, 0.5]], "relaxed_in": "r²SCAN", "starting_structure": "a measured one from the Crystallography Open Database"}, "values": {"sites": {"Pu": {"Vzz_1e21_V_per_m2": null}, "Pd": {"Vzz_1e21_V_per_m2": -11.8, "asymmetry": 0.0, "Vzz_axis": "along ⟨100⟩", "isotope": "105Pd", "quadrupole_coupling_size_MHz": 189, "highest_NQR_line_MHz": 56.7}}}, "ground_state": {"method": "r²SCAN", "program": "our DFT code", "energy_above_hull_meV_per_atom": 0, "magnetic_order": "antiferromagnetic"}, "notes_on_the_results": {"notes": ["In 10²¹ V/m², Vzz comes out as +6.08 (asymmetry 0.00) at Pu. That isn't given as a value, since the f shell may be partly filled, and this calculation can't be relied on for which of its orbitals are filled.", "Among the atoms of Pd, Vzz lies along 3 different directions.", "By Löwdin's projections, Pd's d orbitals hold 9.29 electrons, and dxy + dx²−y² − (dxz + dyz)/2 − dz² is −0.05, with z along the axis of Vzz. These counts move charge from anions to cations, so they compare only between sites with like neighbours, and to about 0.03 electron. A positive imbalance makes Vzz more positive, but uneven p orbitals, which aren't counted, often outweigh it.", "The remaining notes are on the crystal's structure and ground state.", "Learned potentials relaxed some other structures of this formula and put them higher, and DFT didn't calculate them, so one may still be lower.", "Spin–orbit coupling takes the ground state's density of states at the Fermi level from 0.79 to 1.34 per eV per atom. So large a change may come from a sharp peak, and is then unreliable."]}, "run_times": {"this_property": ["Our DFT code, r²SCAN single point with electric field gradients, 2 runs (8 atoms, spin-polarised): 34 s (1,280 k-points) and 49 s (2,744 k-points) on 16 vCPUs (AMD EPYC).", "Our DFT code, r²SCAN single point (8 atoms, 576 k-points, spin-polarised): 75 s on 4 vCPUs (AMD EPYC).", "Together these used 27 vCPU-minutes."]}}